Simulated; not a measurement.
{"formula": "Li2MgBr4", "space_group": "Cmmm", "property": "point defect", "of": {"defect": "Eu on Li's site"}, "method": {"name": "r²SCAN supercell at one k-point, searched from several starting structures in PBEsol, corrected for its size, and set against HSE06's band edges", "program": "VASP 6.6.1, with our DFT code for the band edges and the permittivity, and pydefect 0.10.1 for the correction", "known_error": "Levels of a 4f shell weren't checked against measurement, but in r²SCAN Eu's lay 1.1 and 2.9 eV nearer the valence band, in two crystals, than an empirical model of spectra puts them; formation energies were 0.5 eV off for Schottky and Frenkel pairs, nearly all in halides, and a like calculation of neutral oxygen vacancies was 0.8 eV off."}, "notes": ["Charges from +2 to −4 were calculated, in a supercell of 56 atoms whose images lie 11.0 Å apart. There, at one mean-value k-point, away from Γ, VASP relaxed 27 defect structures with PBEsol, and then, with r²SCAN, the best at each charge that the defect held. A relaxation stops, often at its first step in the second functional, once it is predicted to gain under 4 meV more in the first or 8 meV in the second, and that gain is counted. One that runs out of steps may have up to 50 meV left. The size correction (after Kumagai and Oba) uses a static permittivity of 9.3 to 10.4 by axis.", "Aligned by the mean electrostatic potential, HSE06's valence-band top lies 0.47 eV below r²SCAN's, and its conduction-band bottom 0.06 eV below r²SCAN's, whose gap is 5.39 eV with the supercell's settings. Unless it is said below, a deep level stays put while those edges move, so its depth changes by that edge's shift.", "Where Eu has a partly filled d or f shell, its levels are less sure, since r²SCAN misplaces such a shell. Spin–orbit coupling is left out, though it is strong in the f shell of Eu.", "The remaining notes are on the crystal's structure and ground state.", "The gap of a halide in r²SCAN is typically 25 to 35% too narrow, by our tests."], "caution": "Some of these results are doubtful; see the notes after them.", "values": {"host_band_gap_eV": 5.8, "stable_charges": [2, 1, 0, -1], "transition_levels": [{"charges": "+2/+1", "above_valence_band_eV": 1.18, "below_conduction_band_eV": 4.63}, {"charges": "+1/0", "above_valence_band_eV": 5.28, "below_conduction_band_eV": 0.53}, {"charges": "0/-1", "above_valence_band_eV": 5.43, "below_conduction_band_eV": 0.38}], "formation_energy_with_fermi_level_at_valence_band_top_eV": {"+2": -4.18, "+1": -3.0, "0": 2.27, "-1": 7.7, "-2": 13.59, "-3": 19.94}, "formation_energy_with_fermi_level_in_mid_gap_eV": -0.1, "growth_for_these_energies": {"favours_the_defect": "most", "chemical_potentials_from_elements_at_0_K_eV": {"Eu": -1.82, "Li": -0.91}, "in_equilibrium_with": ["elemental Mg", "solid LiBr from the Materials Project", "solid MgBr₂ from the Materials Project", "solid EuBr₂ from the Materials Project"]}, "unpaired_electrons": {"+2": 6, "+1": 7, "0": 8, "-1": 7}, "capture_of_a_carrier": {"charge_before": 2, "captures": "electron", "zero_phonon_line_eV": 4.63, "relaxation_energy_eV": 0.52, "mean_phonon_energy_meV": 25, "huang_rhys_factor": 20.8, "classical_barrier_to_nonradiative_capture_eV": 8.09, "emission_peak_if_radiative_eV": 4.11, "emission_width_at_300_K_eV": 0.4}}, "structure": {"cell": {"a": 7.791, "b": 11.025, "c": 3.864}, "sites": [["Li", "4e", 0.25, 0.25, 0], ["Mg", "2c", 0.5, 0, 0.5], ["Br", "4g", 0.2615, 0, 0], ["Br", "4j", 0, 0.2579, 0.5]], "relaxed_in": "r²SCAN", "starting_structure": "a calculated one from the Materials Project"}, "ground_state": {"method": "r²SCAN", "program": "our DFT code", "energy_above_hull_meV_per_atom": 2, "magnetic_order": "none"}, "notes_on_the_results": {"notes": ["At a charge of +2, with six unpaired electrons and 95% of the atoms' spin on one Eu, it has 6 Br at 2.83 to 2.87 Å, where Li had 6 Br at 2.75 Å. At a charge of +1, with seven unpaired electrons and 99% of the atoms' spin on one Eu, it has 6 Br at 2.92 Å, where Li had 6 Br at 2.75 Å. At a charge of 0, with eight unpaired electrons and 96% of the atoms' spin on one Eu, it has 6 Br at 2.89 to 3.13 Å and 1 Mg at 3.36 Å, where Li had 6 Br at 2.75 Å, and lies 0.5 Å off the site. At a charge of −1, with seven unpaired electrons and 99% of the atoms' spin on one Eu, it has 6 Br at 2.85 to 3.23 Å and 2 Mg at 3.36 Å, where Li had 6 Br at 2.75 Å, and lies 0.5 Å off the site, and 2 Br atoms have moved 0.7 to 1.0 Å off their sites.", "These energies put the crystal 2 meV per atom above its competing phases of other formulas, which is within the functional's error, so it is taken as level with them, which narrows the chemical potentials' range or fixes them.", "At a charge of +2 the defect can capture an electron from the conduction-band bottom, which frees 4.63 eV. The atoms then move, by 2.2 amu^½ Å in mass-weighted distance, and give 0.52 eV to phonons, so the emission peaks at 4.11 eV. Of that relaxation, 0.33 eV is the correction for the cell's size, mostly for the ions' polarisation beyond it. The motion and its forces are only those within the cell. By the forces that set off that motion, the phonons' mean energy is 25 meV, and so the Huang–Rhys factor is 21. That makes the band 0.27 eV wide at half its height in the cold, and 0.40 eV at 300 K. The two states' parabolas cross 8.1 eV up, which is the classical barrier to capture without light. Any error in HSE06's gap passes into these energies. Stiff modes rule the phonons' mean energy, so the Huang–Rhys factor is a lower bound. This isn't the light of a transition within Eu's own d or f shells, which wasn't calculated. In our tests in GaN, this method's emission peaks were 0.15 to 0.9 eV too low.", "With the Fermi level at the valence-band top, the formation energy is 26.66 eV at a charge of −4. By these runs that charge is never stable, and in a larger cell the defect may not keep it.", "Br₂ is taken as no richer than at 1000 K and 1 bar, and all else is at 0 K. With the Fermi level less than 3.00 eV above the valence-band top its energy is below zero, so it would form until it had pushed the Fermi level back.", "The charge 0 is stable by only 0.08 eV, which is within this method's error, so it may not be stable at all. Each charge's spin was set by Hund's rule. Only the nearest neighbours are listed, so longer bonds may be left out. HSE06 often makes so wide a gap too narrow, by a few tenths of an eV or, in the widest, by over 2 eV, so levels may lie further from one edge or both than is given, and one just inside the true gap may be missed. The edges' error also passes into the formation energies of charged states, and of those with a shallow or localised carrier.", "The remaining notes are on the crystal's structure and ground state.", "Learned potentials relaxed some other structures of this formula and put them higher, and DFT didn't calculate them, so one may still be lower."]}, "run_times": {"this_property": ["Our DFT code, r²SCAN single point (7 atoms, 54 k-points): 5 s on 4 vCPUs (Intel Xeon).", "Our DFT code, HSE06 single point with band energies (7 atoms, 45 k-points, bands at 1 k-point): 10 s on 16 vCPUs (Intel Xeon).", "Our DFT code, r²SCAN single point with band energies (7 atoms, 128 k-points, bands at 4 k-points): 6 s on 4 vCPUs (Intel Xeon).", "Our DFT code, r²SCAN DFPT Γ-point phonons, permittivity and Born charges with their ground state (7 atoms, 54 k-points, further k-points of its own for the field's response): 15 s on 16 vCPUs (AMD EPYC).", "pydefect, finite-size charge corrections, 30 runs: 2 to 3 s each on 4 vCPUs (AMD EPYC), summing to 78 s.", "Its runs, timed or not, include those on the perfect crystal, and any on an element, but not those behind its hull of competing phases."]}}